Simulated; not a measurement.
{"formula": "Pd2Cu4Au5", "space_group": "P-1", "property": "Mössbauer parameters", "of": {"nucleus": "197Au"}, "method": {"name": "r²SCAN", "program": "dft", "known_error": "Those of linear gold(I) were 11 to 38% too small, and those of square-planar gold(III) up to 1.9 mm/s off, most of all where the measured one is near zero."}, "notes": ["Spin–orbit coupling is left out, which can move the gradients at and beside Au. In our tests it moved some heavy elements' by next to nothing, and Bi's in Bi₂Se₃ by over half.", "Where the asymmetry is near 1, the signs and Vzz's axis say little."], "caution": "Some of these results are doubtful; see the notes after them.", "structure": {"cell": {"a": 4.726, "b": 4.863, "c": 7.364, "alpha": 88.19, "beta": 83.76, "gamma": 78.25}, "sites": [["Pd", "2i", 0.0803, 0.8222, 0.6424], ["Cu", "2i", 0.1791, 0.6371, 0.2756], ["Cu", "2i", 0.4536, 0.0954, 0.186], ["Au", "1a", 0, 0, 0], ["Au", "2i", 0.287, 0.4381, 0.9086], ["Au", "2i", 0.3612, 0.2735, 0.5441]], "relaxed_in": "r²SCAN", "starting_structure": "a calculated one from the Alexandria database"}, "values": {"sites": {"Au1": {"isomer_shift_mm_per_s": null, "quadrupole_splitting_mm_per_s": 1.02, "Vzz_1e21_V_per_m2": 8.77, "asymmetry": 0.77, "Vzz_axis": "at 46° to its shortest bond (to Cu)"}, "Au2": {"isomer_shift_mm_per_s": null, "quadrupole_splitting_mm_per_s": 0.45, "Vzz_1e21_V_per_m2": 4.15, "asymmetry": 0.42, "Vzz_axis": "at 86° to its shortest bond (to Cu)"}, "Au3": {"isomer_shift_mm_per_s": null, "quadrupole_splitting_mm_per_s": 0.53, "Vzz_1e21_V_per_m2": 4.4, "asymmetry": 0.94, "Vzz_axis": "at 13° to its shortest bond (to Cu)"}}}, "ground_state": {"method": "r²SCAN", "program": "dft", "energy_above_hull_meV_per_atom": 32, "magnetic_order": "none"}, "notes_on_the_results": {"notes": ["The parameters are for atoms at rest. Velocities are for the γ ray of 77.3 keV. The splitting has the sign of eQVzz, for the ground level's tabulated quadrupole moment Q of +547 mb (Stone, IAEA, INDC(NDS)-0833, 2021). A site's number counts its element's sites in the structure's order.", "At Au1 the isomer shift comes out as +1.13 mm/s.", "At Au2 the isomer shift comes out as +1.03 mm/s.", "At Au2, a coarser mesh of k-points changes the quadrupole splitting by 0.05 mm/s.", "At Au3 the isomer shift comes out as +1.12 mm/s.", "At Au3, a coarser mesh of k-points changes the quadrupole splitting by 0.03 mm/s.", "By Löwdin's projections in the DFT code, Au1's d orbitals hold 9.76 electrons, and dxy + dx²−y² − (dxz + dyz)/2 − dz² is −0.01, with z along the axis of Vzz; Au2's d orbitals hold 9.76 electrons, and dxy + dx²−y² − (dxz + dyz)/2 − dz² is −0.01, with z along the axis of Vzz; Au3's d orbitals hold 9.75 electrons, and dxy + dx²−y² − (dxz + dyz)/2 − dz² is 0.00, with z along the axis of Vzz. These counts move charge from anions to cations, so they compare only between sites with like neighbours, and to about 0.03 electron. A positive imbalance makes Vzz more positive, but uneven p orbitals, which aren't counted, often outweigh it.", "The isomer shift is against a source in Pt, from the density at the nucleus by a straight line that is fitted to the measured shifts of 12 sites. It misses those by nearly a fifth of their range, so the shift isn't given as a value."]}, "run_times": {"this_property": ["r²SCAN single point with electric field gradients (11 atoms, 1,248 k-points): 40 s on 16 vCPUs (Intel Xeon).", "r²SCAN single point with electric field gradients on a coarser k-mesh as a check (11 atoms, 540 k-points): 44 s on 16 vCPUs (Intel Xeon).", "r²SCAN single point (11 atoms, 540 k-points): 28 s on 16 vCPUs (AMD EPYC).", "Together these used 30 vCPU-minutes."]}}